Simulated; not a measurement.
{"formula": "Ag2Cr2SnS6", "space_group": "C2/m", "property": "electronic permittivity and Born charges", "method": {"name": "HSE06 perturbation theory, with the ions held, on the structure from r²SCAN, in its magnetic order and averaged over that order's domains", "program": "dft", "known_error": "In our tests of HSE06 on 15 magnetic insulators, beside four in which it gave no value or didn't finish, the electronic permittivity was typically 6% from the measured one, and no crystal's mean error was much over 10%, except in two compounds of Eu, whose values were 20 and 51% too high."}, "notes": ["The indices and the reflectance, at normal incidence, hold well below the gap and above the vibrations, and the polarisability is by Clausius and Mossotti's relation. A single permittivity is a mean over directions, and the single index and the reflectance follow from the mean electronic permittivity. The principal indices are listed lowest first, and the birefringence is their spread.", "Tensors have x along a and y in the plane of a and b, and a Born tensor is that of the atom at its site's listed position, with a row for each direction of the field. An element's sites are numbered in the structure's order.", "The structure's stability wasn't tested in HSE06.", "The values leave out spin–orbit coupling.", "The remaining notes are on the crystal's structure and ground state.", "r²SCAN can choose the wrong magnetic order, or give one to a crystal that really has none."], "caution": "Some of these results are doubtful; see the notes after them.", "values": {"electronic_permittivity": 6.36, "refractive_index": 2.52, "principal_refractive_indices": [2.346, 2.592, 2.616], "birefringence": 0.27, "reflectance_below_the_gap": 0.187, "electronic_polarisability_Å3_per_formula_unit": 37.6, "electronic_permittivity_tensor": [[6.84, 0, 0], [0, 6.72, 0], [0, 0, 5.5]], "born_charges_e": [{"site": "Ag", "mean": 0.6, "tensor": [[0.4, 0, 0], [0, 0.35, 0], [0.04, 0, 1.06]]}, {"site": "Cr", "mean": 2.06, "tensor": [[2.68, 0, -0.05], [0, 2.75, 0], [0.28, 0, 0.75]]}, {"site": "Sn", "mean": 3.98, "tensor": [[4.97, 0, -0.08], [0, 5.08, 0], [-0.8, 0, 1.9]]}, {"site": "S1", "mean": -1.56, "tensor": [[-1.83, 0, 0.18], [0, -2.09, 0], [0.04, 0, -0.77]]}, {"site": "S2", "mean": -1.54, "tensor": [[-1.87, 0.11, -0.05], [0.14, -1.77, 0.01], [0.02, 0.06, -0.99]]}]}, "structure": {"cell": {"a": 6.195, "b": 10.811, "c": 7.667, "beta": 106.62}, "sites": [["Ag", "4g", 0, 0.177, 0], ["Cr", "4h", 0, 0.3392, 0.5], ["Sn", "2c", 0, 0, 0.5], ["S", "4i", 0.4112, 0, 0.6828], ["S", "8j", 0.1118, 0.1767, 0.3201]], "relaxed_in": "r²SCAN", "starting_structure": "a calculated one from the Alexandria database"}, "ground_state": {"method": "r²SCAN", "program": "dft", "energy_above_hull_meV_per_atom": 41, "magnetic_order": "antiferromagnetic"}, "notes_on_the_results": {"notes": ["Those differ slightly, which adds to the error of any difference between the runs, and can by itself fail a check.", "The field's first k-mesh was too coarse, so HSE06's response is from a finer one.", "The remaining notes are on the crystal's structure and ground state.", "In its magnetic order, a distortion strains the crystal by up to 1.9% and shifts atoms by up to 0.05 Å, which is averaged out in the structure that is given.", "Without a U, the gap in r²SCAN of a compound with moments on an open d shell can be several times too narrow."]}, "run_times": {"this_property": ["HSE06 single point (22 atoms, 12 k-points, spin-polarised): 73 s on 16 vCPUs (Intel Xeon).", "HSE06 DFPT permittivity and Born charges with their ground state (22 atoms, 12 k-points, spin-polarised): 41 min on 32 vCPUs (Intel Xeon).", "PBEsol+U single point, 2 runs (22 atoms, spin-polarised): 10 s (24 k-points) and 23 s (90 k-points) on 16 vCPUs.", "PBEsol+U single point with band energies, 3 runs (22 atoms, 90 k-points, spin-polarised): from 71 s (bands at 110 k-points) to 90 s (bands at 53 k-points) on 16 vCPUs (Intel Xeon), summing to 3.9 min.", "PBEsol+U DFPT permittivity and Born charges with their ground state (22 atoms, 12 k-points, spin-polarised): 2.7 min on 16 vCPUs (Intel Xeon).", "PBEsol+U DFPT permittivity and Born charges with their ground state (22 atoms, 36 k-points, further k-points of its own for the field's response, spin-polarised): 1.9 min on 16 vCPUs (Intel Xeon).", "HSE06 DFPT permittivity and Born charges with their ground state (22 atoms, 45 k-points, further k-points of its own for the field's response, spin-polarised): 42 min on 32 vCPUs (Intel Xeon).", "Together these used 47 vCPU-hours."]}}